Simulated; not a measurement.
{"formula": "KAuO2", "space_group": "Cmcm", "property": "electric field gradients and quadrupole couplings", "method": {"name": "r²SCAN", "program": "dft", "known_error": "These runs use's own PAW data, which differ from the ground state's."}, "notes": ["The gradients are for atoms at rest. Vzz is the tensor's principal value of largest size. A coupling is the size of eQVzz/h, for the isotope's tabulated quadrupole moment Q (Stone, IAEA, INDC(NDS)-0833, 2021).", "Spin–orbit coupling is left out, which can move the gradients at and beside Au. In our tests it moved some heavy elements' by next to nothing, and Bi's in Bi₂Se₃ by over half.", "The remaining notes are on the crystal's structure and ground state.", "In our tests on compounds of Rh, Ir, Pd, Pt or Au with oxygen or a halogen, the gap in r²SCAN was typically 30 to 50% narrower than HSE06's, which may itself be too wide."], "structure": {"cell": {"a": 4.232, "b": 11.992, "c": 6.01}, "sites": [["K", "4c", 0, 0.2067, 0.25], ["Au", "4c", 0, 0.4972, 0.25], ["O", "8f", 0, 0.389, 0.5055]], "relaxed_in": "r²SCAN", "starting_structure": "a calculated one from the Materials Cloud three-dimensional crystals database, as copied in the data set Massive Atomic Diversity"}, "values": {"sites": {"K": {"Vzz_1e21_V_per_m2": 0.55, "asymmetry": 0.57, "isotope": "39K", "quadrupole_coupling_size_MHz": 0.807, "highest_NQR_line_MHz": 0.425}, "Au": {"Vzz_1e21_V_per_m2": -12.1, "asymmetry": 0.54, "Vzz_axis": "along c", "isotope": "197Au", "quadrupole_coupling_size_MHz": 160, "highest_NQR_line_MHz": 84.0}, "O": {"Vzz_1e21_V_per_m2": -14.4, "asymmetry": 0.34, "isotope": "17O", "quadrupole_coupling_size_MHz": 8.89, "highest_NQR_line_MHz": 2.61}}}, "ground_state": {"method": "r²SCAN", "program": "dft", "energy_above_hull_meV_per_atom": 12, "magnetic_order": "none"}, "notes_on_the_results": {"notes": ["By Löwdin's projections in the DFT code, Au's d orbitals hold 9.00 electrons, and dxy + dx²−y² − (dxz + dyz)/2 − dz² is +0.39, with z along the axis of Vzz. These counts move charge from anions to cations, so they compare only between sites with like neighbours, and to about 0.03 electron. A positive imbalance makes Vzz more positive, but uneven p orbitals, which aren't counted, often outweigh it.", "The gradient at Au is less sure than the known error says. Those of linear gold(I) were 11 to 38% too small, and those of square-planar gold(III) up to 1.9 mm/s off, most of all where the measured one is near zero.", "The remaining notes are on the crystal's structure and ground state.", "The crystal lies 12 meV per atom above another structure of this formula, one from our own calculations in space group Cmce.", "Another structure of this formula, a measured one (COD 1510202) in space group Pmmm, lies 6 meV per atom below the crystal."]}, "run_times": {"this_property": ["r²SCAN single point with electric field gradients (8 atoms, 240 k-points): 17 s on 4 vCPUs (Intel Xeon).", "r²SCAN single point (8 atoms, 240 k-points): 10 s on 4 vCPUs (AMD EPYC).", "Together these used 1.8 vCPU-minutes."]}}